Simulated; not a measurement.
{"formula": "CsB3H8", "space_group": "Cmcm", "property": "second-order optical susceptibility", "method": {"name": "the symmetry of the structure as r²SCAN relaxed it, within 0.03 Å", "program": "dft", "known_error": "It is exact for that structure, but the relaxation can lose a weak distortion, and can't find one that the starting structure's symmetry forbids."}, "notes": ["The remaining notes are on the crystal's structure and ground state.", "The crystal's relaxation began in space group Ama2 with 24 atoms in the primitive cell, and ended within 0.03 Å of the higher symmetry of space group Cmcm.", "The gap in r²SCAN is typically 20 to 30% too narrow, by our tests."], "structure": {"cell": {"a": 7.37, "b": 8.6, "c": 8.83}, "sites": [["Cs", "4c", 0, 0.1777, 0.25], ["B", "4c", 0, 0.6008, 0.25], ["B", "8f", 0, 0.2217, 0.6479], ["H", "8f", 0, 0.3552, 0.5888], ["H", "8g", 0.1366, 0.5244, 0.25], ["H", "16h", 0.1385, 0.1639, 0.6013]], "relaxed_in": "r²SCAN", "starting_structure": "a measured one from the Crystallography Open Database"}, "values": {"powder_d_pm_per_V": 0.0, "largest_d_with_pump_and_harmonic_polarised_alike_pm_per_V": 0.0}, "ground_state": {"method": "r²SCAN", "program": "dft", "energy_above_hull_meV_per_atom": 41, "magnetic_order": "none"}, "notes_on_the_results": {"notes": ["It is zero, since the crystal has an inversion centre."]}}